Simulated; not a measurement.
{"material": "amorphous Ta₄₄Al₃₆Hf₁₃Si₇ oxide", "nominal_atomic_percent": {"Al": 11.84, "Hf": 4.28, "O": 67.11, "Si": 2.3, "Ta": 14.47}, "how_its_cells_were_made": "The learned potential PET-MAD-S 1.6 cooled 6 melts of about 99 atoms (starting temperature 4100 to 4500 K) at 90 to 98 K/ps, with its pressure corrected to DFT's, to 45% of their starting temperature, and then to 300 K in a few ps. VASP, in r²SCAN+rVV10 without spin, then relaxed each glass's atoms and volume at 0 K. Springs kept the hot anions from pairing. So fast a quench leaves more disorder than a real glass has, and the composition may really crystallise or unmix.", "cell": "Number 6 of 6. One cell's values scatter about the glass's.", "atoms_in_the_cell": {"Al": 11, "Hf": 4, "O": 68, "Si": 3, "Ta": 15}, "structure": {"method": "A learned potential's quench, last relaxed in r²SCAN+rVV10 by our DFT code.", "cubic_cell_side_angstrom": 11.077, "positions_angstrom": {"Al": [[10.25, 10.28, 0.77], [4.9, 0.87, 10.33], [8.59, 1.74, 2.01], [7.14, 3.79, 3.69], [0.86, 8.42, 2.58], [8.6, 8.27, 5.16], [9.82, 2.7, 4.57], [6.23, 8.11, 3.91], [0.32, 0.51, 2.84], [6.83, 10.33, 8.49], [9.3, 5.38, 9.11]], "Hf": [[4.88, 3.19, 1.26], [0.96, 7.38, 10.53], [1.63, 3.4, 3.05], [3.32, 6.84, 2.74]], "O": [[2.93, 0.06, 6.51], [4.2, 8.95, 5.55], [7.16, 0.81, 1.42], [6.01, 9.56, 2.88], [9.25, 6.65, 5.3], [2.36, 8.45, 3.58], [5.1, 6.86, 9.66], [8.12, 9.61, 9.39], [10.57, 7.68, 3.28], [4.97, 6.94, 3.73], [9.8, 5.17, 7.5], [0.54, 9.94, 1.84], [10.3, 4.26, 5.07], [9.57, 8.89, 6.68], [1.35, 8.96, 6.05], [1.53, 7.28, 1.34], [10.47, 5.11, 2.09], [1.5, 1.58, 8.02], [8.32, 2.45, 3.63], [5.65, 2.64, 10.53], [8.41, 6.87, 9.23], [7.9, 7.85, 3.49], [5.21, 10.3, 0.01], [2.76, 8.44, 10.18], [3.65, 11.06, 3.51], [2.4, 5.19, 3.26], [6.73, 8.26, 5.68], [10.48, 10.93, 7.63], [7.33, 10.91, 6.93], [10.63, 5.66, 10.37], [5.5, 9.1, 8.33], [8.05, 5.2, 3.45], [5.65, 6.07, 6.86], [1.04, 10.85, 4.32], [3.27, 4.8, 6.36], [8.2, 4.14, 9.75], [6.67, 3.3, 7.63], [4.25, 7.7, 1.11], [5.99, 3.89, 5.0], [10.47, 8.65, 10.69], [8.82, 1.65, 8.81], [1.76, 1.24, 2.11], [9.84, 0.51, 1.99], [2.21, 5.89, 9.55], [3.64, 2.66, 2.86], [0.67, 6.2, 6.02], [11.02, 2.25, 3.4], [1.28, 3.59, 1.03], [0.64, 7.44, 8.37], [6.37, 0.74, 9.3], [9.23, 2.93, 0.91], [10.92, 3.04, 9.8], [9.57, 1.59, 5.87], [1.37, 4.21, 7.78], [3.37, 7.22, 7.37], [8.83, 10.04, 4.65], [8.61, 9.61, 1.04], [4.19, 2.51, 6.78], [4.43, 4.27, 8.72], [10.73, 0.29, 10.49], [1.57, 10.08, 8.52], [1.84, 2.76, 5.04], [3.62, 0.55, 9.19], [6.63, 8.36, 0.15], [4.16, 1.21, 0.97], [6.44, 3.52, 2.15], [4.07, 4.91, 0.7], [8.71, 6.87, 1.0]], "Si": [[2.52, 0.23, 8.09], [3.32, 1.09, 2.38], [10.19, 5.55, 5.99]], "Ta": [[9.18, 6.49, 2.76], [3.97, 5.43, 9.98], [2.4, 2.97, 6.73], [0.27, 9.09, 7.47], [10.65, 4.07, 0.51], [10.69, 1.38, 9.06], [1.89, 6.01, 7.41], [8.46, 8.14, 10.55], [5.12, 7.95, 6.83], [5.23, 4.22, 6.64], [2.63, 10.07, 4.88], [7.23, 2.64, 9.24], [6.77, 10.06, 1.31], [4.57, 8.49, 10.59], [9.03, 10.94, 6.24]]}}, "density": {"method": "The volume that VASP's r²SCAN+rVV10 gave after the learned potential's quench.", "known_error": "It was 4% from the measured density (root mean square) in 45 oxide glasses and dense films.", "g_per_cm3": 5.98}, "thermal_conductivity": {"method": "Calculated by the harmonic theory of Allen and Feldman, in r²SCAN+rVV10 without spin, by our plane-wave PAW DFT code. That relaxed the cell's atoms again at its volume, to 0.003 eV/Å, and found its force constants by perturbation theory, at 500 eV and Γ. They were interpolated to 4×4×4 wavevectors, with the long-ranged forces of the Born charges. A mode's diffusivity sums its couplings to the others by the heat flux, and we gave that sum's delta function a Gaussian's standard deviation of 1.2 meV, which is four spacings of the lower half of the modes. The modes have Bose–Einstein statistics, and the structure is frozen at every temperature. Anharmonicity, the long free paths of sound waves, any electrons' heat and a film's interfaces are left out.", "known_error": "It usually reads low, and it failed its check on films. For about 55 bulk oxide glasses at room temperature, it gave a median 0.8 of the measured value, and 0.65 to 1.1 for eight in ten. About a quarter of those were measured as diffusivities, which we multiplied by our own heat capacities. For 19 oxide and nitride films the median was 0.8 too, but that range was 0.5 to 1.6, and it predicted the changes between one laboratory's films no better than assuming none. In–Zn and In–Ga–Zn oxides read 0.45 to 0.75, and no oxide of Hf or Zr could be checked. Other temperatures are nearly unchecked, and the cold values can be much lower still, as Si₃N₄'s was at 100 K.", "at_300_k_w_per_m_k": 0.7, "along_x_y_and_z_at_300_k_w_per_m_k": [0.675, 0.753, 0.673], "by_temperature_w_per_m_k": {"100 K": 0.355, "150 K": 0.483, "200 K": 0.577, "250 K": 0.647, "300 K": 0.7, "400 K": 0.772, "500 K": 0.815, "600 K": 0.842}}, "dielectric_response": {"method": "Perturbation theory in r²SCAN+rVV10 by our DFT code, on a shifted 2×2×2 mesh, with the ions' part from the harmonic modes at Γ. One soft mode can dominate that part in a cell.", "known_error": "These weren't themselves checked against measurements. In 356 oxide cells both constants were a median 2% above those of a method in VASP, whose static constant erred by about 25% against measured oxides. That one was 1.6 to 1.8 times too high for five of nine films with much La or Zr, and only 0.4 to 0.6 of the four highest measured constants, those of Nb₂O₅, SrTa₂O₆, LaLuO₃ and a bismuth borate.", "electronic_dielectric_constant": 3.45, "static_dielectric_constant": 11.1, "mean_born_charges_e": {"Al": 3.14, "Hf": 4.82, "O": -2.12, "Si": 3.44, "Ta": 5.32}}, "run_times": ["r²SCAN+rVV10 relaxation, perturbation theory with a field and Allen–Feldman sums in our DFT code (101 atoms): 593 s on 16 vCPUs (AMD EPYC)."]}